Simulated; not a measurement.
{"formula": "Zr4Ni3Ir", "space_group": "Pmm2", "property": "optical response and colour of a metal", "method": {"name": "r²SCAN", "program": "dft", "known_error": "In our tests on 21 metals, its reflectance near 633 nm missed the measured one by 4 percentage points in the median, but by 19 to 28 in copper, TiN and AuAl₂, and in an earlier test by 38 in VN."}, "notes": ["The spectrum is that of independent particles, without local fields or spin–orbit coupling. The free electrons' damping isn't calculated, but taken as 0.1 eV. The transitions between bands are smeared by 0.1 eV, and their lifetimes, which would smooth peaks and dips, are left out.", "A reflectance is a flat surface's at normal incidence, and the colour is that of its mirror reflection in daylight. They and ε are means over polarisations. The film is free-standing and has that mean ε, and the sunlight is AM1.5G. The sphere is far smaller than the wavelength, and a value for a range is a mean over photon energy.", "The lowest plasmon is taken as the first energy at which ε₁ rises through zero with an ε₂ under 2, or under 5 if that zero is sharp. The strongest peak of energy loss can lie far higher. Over 8 eV ε₁ often grazes zero, so the plasmon can be many eV wide, and another zero could have counted. Its energy hasn't been tested against measurement."], "values": {"unscreened_plasma_energy_of_free_electrons_eV": 3.44, "least_unscreened_plasma_energy_over_polarisations_eV": 3.06, "polarisation_of_plasmon_and_onset": "along a", "lowest_plasmon_eV": 15.47, "interband_onset_eV": null, "reflectance_percent": {"450 nm": 50, "550 nm": 54, "633 nm": 56, "650 nm": 57}, "permittivity_at_633_nm": {"ε1": -0.75, "ε2": 22}, "interband_ε2": {"0.5 eV": 87, "0.75 eV": 58, "1 eV": 42, "1.25 eV": 32, "1.5 eV": 28, "2 eV": 22, "3 eV": 17, "5 eV": 11}, "plasmonic_quality_−ε1/ε2_at_633_nm": 0.03, "colour_CIELAB": {"L*": 79, "a*": 1, "b*": 4, "C*": 4}, "sunlight_absorbed_by_an_opaque_piece_percent": 41, "daylight_through_a_10_nm_film_percent": 22, "width_of_hyperbolic_range_eV": 0.0, "absorption_of_a_small_sphere_in_water_um2_per_um3": {"400 to 700 nm": 14, "700 to 1350 nm": 4.7}, "mean_interband_ε2_from_800_to_2500_nm": 46}, "structure": {"cell": {"a": 3.309, "b": 4.125, "c": 10.019}, "sites": [["Zr", "1a", 0, 0, 0], ["Zr", "1b", 0, 0.5, 0.2855], ["Zr", "1c", 0.5, 0, 0.5041], ["Zr", "1d", 0.5, 0.5, 0.7781], ["Ni", "1a", 0, 0, 0.7214], ["Ni", "1b", 0, 0.5, 0.5603], ["Ni", "1c", 0.5, 0, 0.2368], ["Ir", "1d", 0.5, 0.5, 0.0557]], "relaxed_in": "r²SCAN", "starting_structure": "a calculated one from the Alexandria database"}, "ground_state": {"method": "r²SCAN", "program": "dft", "energy_above_hull_meV_per_atom": 9, "magnetic_order": "none"}, "notes_on_the_results": {"notes": ["The free electrons' plasma energy is 3.44 eV (3.7 along a, 3.5 along b and 3.1 along c). The plasmon is given for light polarised along a, where the crystal conducts best. That polarisation's ε₁ first rises through zero at 2.96 eV, but with an ε₂ of 15 that is too damped to count as a plasmon. The lowest zero that is sharp, or has little loss, is the plasmon at 15.47 eV.", "For light polarised along a, the ε₂ of the transitions between bands is already over 1 at 0.3 eV, the lowest energy that is looked at, so no onset is given. A clear window, in which it stays under 1 just above the plasmon, is looked for only where the plasmon lies under 5 eV.", "At 633 nm, by axis, ε is −8.2 + 23i along a, 3.7 + 23i along b and 2.2 + 20i along c. Depending on the polarisation, it reflects 63% along a, 54% along b and 52% along c, a contrast of 12 points by the unrounded values.", "The absorption of a small sphere of it in water has no strong, clear peak between 0.5 and 5 eV, but rises to 47 μm² per μm³ by 5 eV. The sphere's plasmon needs ε₁ near −3.5 and a small ε₂.", "From 1.34 eV to 2.95 eV, ε₁ is negative for one polarisation and positive for another, and that is the widest of several such stretches. But to count as hyperbolic it has to be larger in size than ε₂ in both, and no such range is 0.05 eV wide. Within that stretch it comes nearest at 1.80 eV, where ε is −9.3 + 27i along a, 4.2 + 24i along b and 1.7 + 20i along c."]}, "run_times": {"this_property": ["r²SCAN single point with independent-particle optics (8 atoms, 432 k-points, 216-point k-mesh for the optics, 143 bands, k·p interpolation between the k-points): 2.1 min on 4 vCPUs (AMD EPYC)."]}}